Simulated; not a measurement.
{"formula": "Pt2CuSi4", "space_group": "R-3m", "property": "relaxed structure and formation energy", "method": {"name": "r²SCAN", "program": "dft", "known_error": "On alloys and other crystals with few anions or none in our tests, it missed measured formation enthalpies by 0.05 eV per atom and volumes by 1.5% on average. Its competing phases and elements may have used any of our builds. Put on one zero, their energies agreed within 0.13 meV per atom in nine of ten, but about one magnetic run in fifty ended in another state."}, "notes": ["The values with spin–orbit coupling rest on a further run, with no atom moved. All the others leave it out.", "The hull is built from a list of measured and predicted phases of these elements, in the same method. Most of those were relaxed by a learned potential and then loosely by DFT, which in a few left the potential's cell as it was.", "In our tests the cohesive energies of 22 transition metals missed by 0.4 eV per atom on average, and a compound carries its elements' errors in proportion.", "The states at the Fermi level are averaged over about 0.1 eV.", "A label such as Si1 counts that element's sites, in the structure's order.", "The formation energy is relative to fcc Pt, fcc Cu and diamond Si.", "Our list of phases has no other structure of this formula, so none was compared."], "values": {"formation_energy_eV_per_atom": -0.332, "energy_above_hull_meV_per_atom": 77, "cohesive_energy_eV_per_atom": 5.18, "band_gap_eV": 0.0, "states_at_fermi_level_per_eV_per_atom": 0.32, "unenhanced_sommerfeld_coefficient_mJ_per_K2_per_mol_of_atoms": 0.76, "density_g_per_cm3": 8.66, "volume_Å3_per_atom": 15.5, "magnetic_order": "none", "formation_energy_with_spin_orbit_eV_per_atom": -0.332, "band_gap_with_spin_orbit_eV": 0.0, "states_at_fermi_level_with_spin_orbit_per_eV_per_atom": 0.3, "dimensions_of_bonding": 3, "is_polar": false, "nearest_neighbours_Å": {"Pt–Si": 2.41, "Pt–Cu": 2.5, "Cu–Si": 2.56}, "neighbours": {"Pt": "7 Si (3 at 2.41, 1 at 2.45 and 3 at 2.56 Å) and 1 Cu at 2.50 Å", "Cu": "2 Pt at 2.50 Å and 6 Si at 2.56 Å", "Si1": "4 Pt (3 at 2.41 and 1 at 2.45 Å) and 3 Si at 2.72 Å", "Si2": "3 Cu at 2.56 Å and 3 Pt at 2.56 Å"}, "shortest_distances_of_other_pairs_Å": {"Pt–Pt": 3.88, "Cu–Cu": 3.88}, "lowest_mixture_of_other_formulas": [{"formula": "PtSi", "space_group": "Pnma", "share_of_atoms": 0.571, "formation_energy_eV_per_atom": -0.69, "structure_is_from": "the Materials Project"}, {"formula": "Si", "share_of_atoms": 0.25}, {"formula": "Cu4Si", "space_group": "P2_13", "share_of_atoms": 0.179, "formation_energy_eV_per_atom": -0.081, "structure_is_from": "our own calculations"}], "energy_above_that_mixture_meV_per_atom": 77}, "structure": {"cell": {"a": 3.876, "c": 25.022}, "sites": [["Pt", "6c", 0, 0, 0.0998], ["Cu", "3a", 0, 0, 0], ["Si", "6c", 0, 0, 0.1977], ["Si", "6c", 0, 0, 0.3832]], "relaxed_in": "r²SCAN", "before_relaxation": {"source": "a guess, made by putting other elements into a known structure and scaling its cell", "space_group": "R-3m", "cell": {"a": 3.917, "c": 24.918}, "sites": [["Pt", "6c", 0, 0, 0.1009], ["Cu", "3a", 0, 0, 0], ["Si", "6c", 0, 0, 0.1989], ["Si", "6c", 0, 0, 0.3926]]}}, "notes_on_the_results": {"notes": ["DFT reaches this structure both by itself and after a learned potential has taken the relaxation's first steps. No distortion of lower symmetry was looked for, except any that an order of spins or orbitals brings, so the crystal may be unstable against one.", "No lower state came from starting with parallel spins."]}, "run_times": {"relaxation_and_ground_state": ["The learned potential PET-MAD, first guess at the structure, which DFT may not use (7 atoms): 15 s on 4 vCPUs (AMD EPYC).", "r²SCAN single point, 6 runs (7 atoms): from 5 s (100 k-points, spin-polarised) to 11 s (968 k-points) on 4 vCPUs (AMD EPYC), summing to 49 s.", "r²SCAN relaxation, 2 runs (7 atoms): 14 s (196 k-points, 6 steps) and 18 s (432 k-points, 7 steps) on 4 vCPUs (AMD EPYC).", "r²SCAN single point with band energies (7 atoms, 400 k-points, bands at 276 k-points): 8 s on 16 vCPUs (AMD EPYC).", "r²SCAN single point with density of states (7 atoms, 256 k-points, 2,048-point k-mesh for the density of states): 9 s on 4 vCPUs (AMD EPYC).", "r²SCAN+SOC single point with density of states (7 atoms, 256 k-points, 2,048-point k-mesh for the density of states): 15 s on 16 vCPUs (AMD EPYC).", "Together these used 13 vCPU-minutes."]}}